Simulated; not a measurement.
{"formula": "Sr3WO6", "space_group": "P2_1/c", "property": "dielectric response", "method": {"name": "r²SCAN perturbation theory, at 0 K", "program": "dft", "known_error": "In our tests against measurements, in r²SCAN, electronic permittivities under 5, in transition metals' compounds, were typically 10% off (4 crystals), and static ones from 20 to 40 were 16% off (20, mostly measured at room temperature)."}, "notes": ["The indices and the reflectance, at normal incidence, hold well below the gap and above the vibrations, and the polarisability is by Clausius and Mossotti's relation. A single permittivity is a mean over directions, and the single index and the reflectance follow from the mean electronic permittivity. The principal indices are listed lowest first, and the birefringence is their spread.", "Tensors have x along a and y in the plane of a and b, and a Born tensor is that of the atom at its site's listed position, with a row for each direction of the field. An element's sites are numbered in the structure's order.", "The listed frequencies are harmonic, at Γ and transverse, with each degenerate set given once. Stability away from Γ wasn't calculated.", "The values leave out spin–orbit coupling.", "The remaining notes are on the crystal's structure and ground state.", "In a wide-gap oxide of Ti, V, Nb, Ta, Mo or W, the gap in r²SCAN is typically 0 to 15% below the measured edge of absorption, by our tests."], "values": {"static_permittivity": 20.5, "electronic_permittivity": 3.91, "ionic_permittivity": 16.6, "refractive_index": 1.98, "principal_refractive_indices": [1.961, 1.986, 1.988], "birefringence": 0.027, "reflectance_below_the_gap": 0.108, "electronic_polarisability_Å3_per_formula_unit": 17.4, "static_permittivity_tensor": [[19.2, 0, -1.9], [0, 18.5, 0], [-1.9, 0, 23.9]], "electronic_permittivity_tensor": [[3.93, 0, 0.04], [0, 3.94, 0], [0.04, 0, 3.87]], "born_charges_e": [{"site": "Sr1", "mean": 2.94, "tensor": [[2.86, 0.28, -0.32], [-0.14, 3.05, 0.08], [0.28, 0.18, 2.9]]}, {"site": "Sr2", "mean": 2.49, "tensor": [[2.56, 0.11, 0.13], [0.18, 2.51, 0.09], [-0.04, 0.22, 2.4]]}, {"site": "W", "mean": 7.18, "tensor": [[7.26, 0.25, 0.17], [0.2, 7.14, -0.1], [0.08, -0.04, 7.14]]}, {"site": "O1", "mean": -2.51, "tensor": [[-3.29, 1.12, -0.33], [1.07, -2.51, 0.2], [-0.38, 0.17, -1.74]]}, {"site": "O2", "mean": -2.52, "tensor": [[-2.35, -1.06, -0.38], [-1.08, -3.4, -0.59], [-0.39, -0.62, -1.8]]}, {"site": "O3", "mean": -2.52, "tensor": [[-1.98, 0.02, 0.66], [0.06, -1.7, 0.37], [0.63, 0.35, -3.88]]}], "infrared_active_frequencies_cm-1": [70, 84, 89, 94, 99, 116, 118, 143, 148, 153, 166, 173, 176, 193, 199, 222, 243, 253, 265, 284, 299, 308, 322, 330, 367, 381, 421, 520, 524, 536, 553, 560, 585], "permittivity_that_each_adds": [0.15, 2.4, 0.2, 0.16, 0.11, 1.37, 0.01, 1.11, 1.4, 0.09, 1.33, 0.9, 0.21, 0.3, 0.27, 0.0, 0.12, 0.01, 0.14, 0.1, 0.28, 1.54, 1.33, 1.25, 0.14, 0.08, 0.01, 0.22, 0.51, 0.47, 0.05, 0.31, 0.0], "other_optical_frequencies_cm-1": [94, 105, 112, 126, 135, 151, 166, 186, 204, 204, 245, 261, 403, 419, 435, 441, 444, 463, 561, 583, 586, 659, 798, 799], "highest_polar_longitudinal_frequency_cm-1": 705}, "structure": {"cell": {"a": 5.821, "b": 6.07, "c": 10.18, "beta": 124.89}, "sites": [["Sr", "2a", 0, 0, 0], ["Sr", "4e", 0.2314, 0.0519, 0.7454], ["W", "2d", 0.5, 0, 0.5], ["O", "4e", 0.1858, 0.1731, 0.4552], ["O", "4e", 0.2697, 0.7371, 0.4355], ["O", "4e", 0.385, 0.0467, 0.2828]], "relaxed_in": "r²SCAN", "starting_structure": "a calculated one from the Materials Project"}, "ground_state": {"method": "r²SCAN", "program": "dft", "energy_above_hull_meV_per_atom": 6, "magnetic_order": "none"}, "notes_on_the_results": {"notes": ["Of the 16.6 that the ions add to the mean permittivity, 2.40 comes from the vibration at 84 cm⁻¹ (kinetic energy 39% W, 31% Sr and 31% O), 1.54 from that at 308 cm⁻¹ (71% O and 24% W) and 1.40 from that at 148 cm⁻¹ (55% Sr, 27% O and 18% W). The lowest vibration that adds 0.1 or more is at 70 cm⁻¹ (45% W, 35% Sr and 20% O), and adds 0.15. The polar vibrations' mean frequency, weighted by what each adds and taken over inverse squares, is 143 cm⁻¹.", "The lowest optical vibration's kinetic energy is 45% W, 35% Sr and 20% O, and the highest one's 100% O.", "The structure's symmetry forbids piezoelectricity.", "The remaining notes are on the crystal's structure and ground state.", "The crystal lies 6 meV per atom above another structure of this formula, one from the Materials Project in space group P1."]}, "run_times": {"this_property": ["r²SCAN DFPT Γ-point phonons, permittivity and Born charges with their ground state (20 atoms, 36 k-points, further k-points of its own for the field's response): 51 s on 16 vCPUs (AMD EPYC)."]}}